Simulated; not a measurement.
{"formula": "CuSeO3", "space_group": "P2_1/c", "property": "electric field gradients and quadrupole couplings", "method": {"name": "r²SCAN+U (U = 3 eV on Cu)", "program": "dft", "known_error": "In our tests on 74 crystals, none a known magnet or with a U, 83 quadrupole couplings lay typically 10% from the measured ones, but small ones can be far off, and in four salts with nearly degenerate d orbitals Fe's Mössbauer splittings were mostly 1.6 to 3 times too large."}, "notes": ["The gradients are for atoms at rest. Vzz is the tensor's principal value of largest size. A coupling is the size of eQVzz/h, for the isotope's tabulated quadrupole moment Q (Stone, IAEA, INDC(NDS)-0833, 2021). A site's number counts its element's sites in the structure's order.", "The gradients are those of the magnetic state, whose order, uneven filling of the orbitals or slight distortion can give a site a gradient or an asymmetry that the structure's symmetry forbids. Where it makes a site's atoms differ, the largest is given. An NQR line leaves out the hyperfine field of that order, which would split it.", "The remaining notes are on the crystal's structure and ground state.", "In our tests on ten oxides and oxychlorides of divalent Cu, the gap in r²SCAN with a U missed measured ones by 0.4 eV on average, and was from 1.0 too narrow to 0.4 too wide.", "r²SCAN+U can choose the wrong magnetic order, or give one to a crystal that really has none."], "caution": "Some of these results are doubtful; see the notes after them.", "values": {"sites": {"Cu1": {"Vzz_1e21_V_per_m2": -16.0, "asymmetry": 0.14, "Vzz_axis": "at 83° to its shortest bond (to O)", "isotope": "63Cu", "quadrupole_coupling_size_MHz": 85.2, "highest_NQR_line_MHz": 42.7}, "Cu2": {"Vzz_1e21_V_per_m2": -17.2, "asymmetry": 0.37, "Vzz_axis": "at 89° to its shortest bond (to O)", "isotope": "63Cu", "quadrupole_coupling_size_MHz": 91.5, "highest_NQR_line_MHz": 46.8}, "Se1": {"Vzz_1e21_V_per_m2": -35.8, "asymmetry": 0.18}, "Se2": {"Vzz_1e21_V_per_m2": -35.1, "asymmetry": 0.26}, "O1": {"Vzz_1e21_V_per_m2": 13.9, "asymmetry": 0.5, "isotope": "17O", "quadrupole_coupling_size_MHz": 8.6, "highest_NQR_line_MHz": 2.47}, "O2": {"Vzz_1e21_V_per_m2": 14.0, "asymmetry": 0.44, "isotope": "17O", "quadrupole_coupling_size_MHz": 8.64, "highest_NQR_line_MHz": 2.5}, "O3": {"Vzz_1e21_V_per_m2": 13.6, "asymmetry": 0.91, "isotope": "17O", "quadrupole_coupling_size_MHz": 8.41, "highest_NQR_line_MHz": 2.26}, "O4": {"Vzz_1e21_V_per_m2": 13.5, "asymmetry": 0.41, "isotope": "17O", "quadrupole_coupling_size_MHz": 8.33, "highest_NQR_line_MHz": 2.42}, "O5": {"Vzz_1e21_V_per_m2": 14.3, "asymmetry": 0.51, "isotope": "17O", "quadrupole_coupling_size_MHz": 8.86, "highest_NQR_line_MHz": 2.54}, "O6": {"Vzz_1e21_V_per_m2": 13.4, "asymmetry": 0.77, "isotope": "17O", "quadrupole_coupling_size_MHz": 8.29, "highest_NQR_line_MHz": 2.28}}}, "structure": {"cell": {"a": 7.72, "b": 8.284, "c": 10.599, "beta": 127.28}, "sites": [["Cu", "4e", 0.0545, 0.2051, 0.0283], ["Cu", "4e", 0.2982, 0.1004, 0.8842], ["Se", "4e", 0.1462, 0.0305, 0.3297], ["Se", "4e", 0.4068, 0.6359, 0.2088], ["O", "4e", 0.0285, 0.565, 0.3693], ["O", "4e", 0.0387, 0.0623, 0.6573], ["O", "4e", 0.1616, 0.2186, 0.4102], ["O", "4e", 0.2516, 0.6988, 0.6599], ["O", "4e", 0.3526, 0.2204, 0.2307], ["O", "4e", 0.4597, 0.5823, 0.3877]], "relaxed_in": "r²SCAN+U (U = 3 eV on Cu)", "starting_structure": "a measured one from the Crystallography Open Database"}, "ground_state": {"method": "r²SCAN+U", "program": "dft", "energy_above_hull_meV_per_atom": 0, "magnetic_order": "antiferromagnetic"}, "notes_on_the_results": {"notes": ["By Löwdin's projections, Cu1's d orbitals hold 9.24 electrons, and dxy + dx²−y² − (dxz + dyz)/2 − dz² is −0.68, with z along the axis of Vzz; Cu2's d orbitals hold 9.24 electrons, and dxy + dx²−y² − (dxz + dyz)/2 − dz² is −0.67, with z along the axis of Vzz. These counts move charge from anions to cations, so they compare only between sites with like neighbours, and to about 0.03 electron. A positive imbalance makes Vzz more positive, but uneven p orbitals, which aren't counted, often outweigh it.", "Where the asymmetry is near 1, Vzz's sign and axis say little.", "The remaining notes are on the crystal's structure and ground state.", "The electrons with a U may settle in several states, and this is the lowest that a search found in this cell."]}, "run_times": {"this_property": ["r²SCAN+U single point with electric field gradients (80 atoms, 48 k-points, spin-polarised): 5.1 min on 16 vCPUs (AMD EPYC).", "r²SCAN+U single point (80 atoms, 48 k-points, spin-polarised): 6.8 min on 16 vCPUs (AMD EPYC).", "Together these used 3.2 vCPU-hours."]}}